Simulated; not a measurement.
{"formula": "Tl2ThI4Br2", "space_group": "C2/m", "property": "orbital make-up of the electronic states", "method": {"name": "r²SCAN+rVV10, with Löwdin's projections of the states", "program": "our DFT code", "known_error": "In our tests on 61 crystals, our DFT code and VASP agreed within 0.05 eV on a centre and 1 point on a share nine times in ten, but another choice of orbitals often changes a share by 10 to 60% of itself, and typically moves a centre by 0.1 eV, or by 0.3 for an early metal's d and 0.7 for a metal's p."}, "notes": ["Our DFT code projects the states on free atoms' orbitals, made orthogonal by Löwdin's method, and our own script averages over energy, so counts and shares are approximate.", "A shell's centre is the mean energy of the middle 80% of its filled states, over all its element's atoms, and its marks are the means around their 10% and 90% points. Its count includes its share of the bonds, so a formally empty shell has one too.", "Energies are from the valence-band top, and states are counted down to −12 eV, or −17 for Tl 6s, Tl 6p, Th 6d, I 5p and Br 4p. A shell may have gaps between its marks, so its centre is a mean and needn't be a level. Weight in a distant band can pull a mark far out, and the centre too.", "The shares of the highest filled and the lowest empty state are means over any states that are degenerate with them. Those within 0.3 eV can differ, since a flatter band nearby can outweigh that state.", "In reality the 5f states of Th are much changed by spin–orbit coupling and by correlation, which are left out, so their figures are only a rough guide.", "The rest of the states lies in shells that aren't named, such as most elements' outer s, or in no orbital, as between the atoms. Most metals' empty p shells aren't projected on, so their neighbours' counts and shares take in part of that weight.", "The d shell of Th is wide enough to take in part of the neighbours' states, so its weight in the filled states can be too high.", "The f shell of Th is empty in the free atom, so its count is mixed in from other states, and its weight in the filled states depends much on the projection.", "r²SCAN puts the empty f levels of Th too low, so their share of the lowest empty states can be too high.", "The remaining notes are on the crystal's structure and ground state.", "Without spin–orbit coupling, the gap in r²SCAN+rVV10 of a halide of Tl or Pb is typically about 10% too narrow.", "With spin–orbit coupling a gap in r²SCAN+rVV10 is usually too narrow, so it needn't be nearer the real one than the gap without."], "values": {"filled_shells": {"Tl 6s": {"electrons_per_atom": 2.0, "centre_eV": -3.89, "lower_mark_eV": -4.6, "upper_mark_eV": -0.8}, "Tl 6p": {"electrons_per_atom": 0.8, "centre_eV": null, "lower_mark_eV": null, "upper_mark_eV": -0.7}, "Th 6d": {"electrons_per_atom": 2.2, "centre_eV": null, "lower_mark_eV": null, "upper_mark_eV": -1.0}, "Th 5f": {"electrons_per_atom": 0.6, "centre_eV": -0.92, "lower_mark_eV": -2.2, "upper_mark_eV": -0.3}, "I 5p": {"electrons_per_atom": 5.2, "centre_eV": -1.17, "lower_mark_eV": -2.5, "upper_mark_eV": -0.3}, "Br 4p": {"electrons_per_atom": 5.3, "centre_eV": -1.72, "lower_mark_eV": -2.8, "upper_mark_eV": -0.6}}, "shares_within_0.3_eV_of_the_valence_band_top_percent": {"I 5p": 78, "Br 4p": 12, "Tl 6s": 5, "Th 5f": 2, "Tl 6p": 1, "Th 6d": 1, "the rest": 1}, "shares_within_0.3_eV_of_the_conduction_band_bottom_percent": {"Tl 6p": 57, "Th 5f": 23, "Th 6d": 7, "I 5p": 2, "Br 4p": 1, "the rest": 8}, "shares_of_the_highest_filled_state_percent": {"I 5p": 99, "Th 6d": 1, "the rest": 1}, "shares_of_the_lowest_empty_state_percent": {"Tl 6p": 82, "Th 6d": 4, "Br 4p": 2, "I 5p": 1, "the rest": 11}}, "structure": {"cell": {"a": 13.425, "b": 8.23, "c": 8.213, "beta": 126.2}, "sites": [["Tl", "4i", 0.2387, 0, 0.728], ["Th", "2a", 0, 0, 0], ["I", "8j", 0.0531, 0.2591, 0.3115], ["Br", "4i", 0.2499, 0, 0.1509]], "relaxed_in": "r²SCAN+rVV10", "starting_structure": "a calculated one from the Alexandria database"}, "ground_state": {"method": "r²SCAN+rVV10", "program": "our DFT code", "energy_above_hull_meV_per_atom": 41, "magnetic_order": "none"}, "notes_on_the_results": {"notes": ["Part of Tl 6p lies far down, among the s bands, which pull its lower mark down to −11.7 eV, and can pull its centre too, which comes out at −3.04 eV, so neither is given as a value.", "Part of Th 6d lies far down, among the s bands, which pull its lower mark down to −11.7 eV, and can pull its centre too, which comes out at −2.94 eV, so neither is given as a value.", "These states are calculated without spin–orbit coupling, which would split Br 4p, I 5p, Th 5f, Th 6d and Tl 6p."]}, "run_times": {"this_property": ["Our DFT code, r²SCAN+rVV10 single point with density of states (9 atoms, 5×5×5 k-mesh, 10×10×10 k-mesh for the density of states): 69 s on 16 vCPUs (Intel Xeon)."]}}